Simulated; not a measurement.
{"formula": "InGaP2", "space_group": "R3m", "property": "Seebeck coefficient against doping and temperature", "of": {"carriers": "holes"}, "method": {"name": "Boltzmann equation at a constant relaxation time, on HSE06's bands with spin–orbit coupling, as our own script fitted them to its levels and r²SCAN's", "program": "The DFT code and BoltzTraP2 26.3.1"}, "notes": ["BoltzTraP2 interpolated the bands from 259 k-points that symmetry leaves distinct, and misses further points near the edges by about 1 meV.", "Each mass is that of one parabolic band with as many holes and the same conductivity or Seebeck coefficient.", "The values without an axis are for grains of all orientations side by side.", "While one sign of carrier conducts, the coefficient depends on how the relaxation time changes with energy, and not on its length. The second set of values has scattering in proportion to the density of states, which in doped crystals missed measurements by more, nearly always falling short, and sometimes had the wrong sign.", "Doping only moves the Fermi level in the static crystal's bands, which is crude at 10²¹ per cm³. Phonon drag and polarons are left out, and whether the crystal can be so doped or so heated isn't calculated."], "caution": "Some of these results are doubtful; see the notes after them.", "values": {"net_doping_per_cm3": [1e+18, 1e+19, 1e+20, 1e+21], "seebeck_coefficient_microvolt_per_K": {"300 K": [452, 268, 122, 43], "600 K": [580, 384, 204, 80], "900 K": [650, 452, 263, 112]}, "seebeck_coefficient_with_scattering_by_density_of_states_microvolt_per_K": {"300 K": [335, 162, 67, 20], "600 K": [476, 284, 127, 39], "900 K": [553, 358, 179, 61]}, "seebeck_coefficient_by_axis_microvolt_per_K": {"a": {"300 K": [450, 266, 120, 40], "600 K": [575, 379, 198, 76], "900 K": [643, 445, 256, 107]}, "c": {"300 K": [466, 278, 132, 54], "600 K": [607, 411, 232, 96], "900 K": [684, 486, 296, 129]}}, "conductivity_over_relaxation_time_1e18_per_ohm_m_s": {"300 K": [0.065, 0.63, 5.9, 50], "600 K": [0.058, 0.58, 5.6, 49], "900 K": [0.055, 0.54, 5.3, 48]}, "conductivity_over_relaxation_time_by_axis_1e18_per_ohm_m_s": {"a": {"300 K": [0.086, 0.83, 7.6, 58], "600 K": [0.075, 0.75, 7.1, 58], "900 K": [0.068, 0.68, 6.6, 56]}, "c": {"300 K": [0.024, 0.24, 2.3, 32], "600 K": [0.025, 0.25, 2.5, 32], "900 K": [0.027, 0.27, 2.8, 32]}}, "undoped_seebeck_coefficient_microvolt_per_K": {"900 K": -426}, "undoped_seebeck_coefficient_with_scattering_by_density_of_states_microvolt_per_K": {"900 K": -804}, "undoped_seebeck_coefficient_by_axis_microvolt_per_K": {"a": {"900 K": -418}, "c": {"900 K": -460}}, "undoped_conductivity_over_relaxation_time_1e18_per_ohm_m_s": {"900 K": 0.00052}, "undoped_conductivity_over_relaxation_time_by_axis_1e18_per_ohm_m_s": {"a": {"900 K": 0.00063}, "c": {"900 K": 0.00029}}, "undoped_carriers_of_each_sign_per_cm3": {"900 K": 2300000000000000.0}, "fermi_level_below_the_valence_band_top_eV": {"300 K": [-0.06, 0.01, 0.1, 0.33], "600 K": [-0.19, -0.07, 0.07, 0.32], "900 K": [-0.36, -0.18, 0.02, 0.3]}, "conductivity_mass_in_electron_masses": {"300 K": [0.43, 0.45, 0.48, 0.57], "600 K": [0.48, 0.49, 0.5, 0.57], "900 K": [0.52, 0.52, 0.53, 0.59]}, "seebeck_mass_in_electron_masses": {"300 K": [0.73, 0.78, 0.99, 1.5], "600 K": [0.98, 0.99, 1.1, 1.4], "900 K": [1.1, 1.1, 1.2, 1.4]}, "highest_power_factor_over_relaxation_time_1e10_W_per_m_K2_s": {"300 K": 9.3, "600 K": 32, "900 K": 60}, "doping_at_that_power_factor_per_cm3": {"300 K": 1e+21, "600 K": 9e+20, "900 K": 9e+20}, "seebeck_coefficient_at_that_power_factor_microvolt_per_K": {"300 K": 44, "600 K": 85, "900 K": 116}, "with_a_coefficient_of_at_least_100_microvolt_per_K": {"highest_power_factor_over_relaxation_time_1e10_W_per_m_K2_s": {"300 K": 8.8, "600 K": 31}, "doping_at_that_power_factor_per_cm3": {"300 K": 1e+20, "600 K": 6e+20}, "seebeck_coefficient_at_that_power_factor_microvolt_per_K": {"300 K": 108, "600 K": 100}}, "gap_of_these_bands_eV": 1.46}, "structure": {"cell": {"a": 4.014, "c": 19.761}, "sites": [["In", "3a", 0, 0, 0], ["Ga", "3a", 0, 0, 0.4997], ["P", "3a", 0, 0, 0.1293], ["P", "3a", 0, 0, 0.6187]], "relaxed_in": "r²SCAN", "starting_structure": "a calculated one from the Materials Project"}, "ground_state": {"method": "r²SCAN", "program": "dft", "energy_above_hull_meV_per_atom": 42, "magnetic_order": "none"}, "notes_on_the_results": {"notes": ["The bands are r²SCAN's, corrected by a fit to HSE06's own levels at 64 k-points. Near the edges the fit misses a point that is left out of it by about 3 meV, on average.", "The bands have a gap of 1.46 eV, against a gap of 1.06 eV in r²SCAN with spin–orbit coupling.", "Within 0.3 eV of their top, the valence bands have maxima at Γ (one valley), at Γ (one valley, 0.06 eV lower) and at Γ (one valley, 0.27 eV lower).", "The undoped values hang on the gap, and the coefficient above all on the assumption that electrons and holes have the same relaxation time. At 900 K they hold only for a perfect crystal, since a real one's defects can outnumber so few carriers. At 900 K the coefficient can be tens of μV/K off, since the sums count no state over 18 kT from the Fermi level. At 300 and 600 K the gap is too wide for the sums to give them.", "The highest power factor is sought among the dopings of 10¹⁷ to 10²¹ per cm³ that give the coefficient the carriers' own sign, and leave the Fermi level within 0.5 eV of the gap. At 300 and 600 K its coefficient is under 100 μV/K in size, so the carriers' own conduction of heat would leave a poor thermoelectric.", "The remaining notes are on the crystal's structure and ground state.", "Another structure of this formula, one from Alexandria in space group I-42d, lies 30 meV per atom below the crystal.", "At its size, the gap in r²SCAN is typically 20 to 40% too narrow, by our tests, and can be under half the real one."], "on_the_method": {"known_error": "In our only tests with gaps over 1 eV in r²SCAN, on three oxides and TiCoSb, whose gaps reach 2.2 eV, it fell short of all 14 measured coefficients, typically by a third."}}, "run_times": {"this_property": ["r²SCAN+SOC single point with band energies, 4 runs (4 atoms, 108 k-points): from 6 s (bands at 16 k-points) to 18 s (bands at 58 k-points) on 4 vCPUs (AMD EPYC), summing to 43 s.", "r²SCAN+SOC single point with band energies, 2 runs (4 atoms, 108 k-points): 9 s (bands at 95 k-points) and 27 s (bands at 121 k-points) on 16 vCPUs.", "Gaussian-process model of a hybrid's correction to the bands, 3 runs: 1 to 2 s each on 4 vCPUs (AMD EPYC), summing to 5 s.", "HSE06+SOC single point with band energies, 2 runs (4 atoms, 108 k-points, light settings): 1.7 min (bands at 28 k-points) and 2.0 min (bands at 20 k-points) on 16 vCPUs (Intel Xeon).", "BoltzTraP2, band interpolation and Boltzmann transport (4 atoms, 12 bands, 259 irreducible k-points): 24 s on 4 vCPUs (AMD EPYC).", "BoltzTraP2, band interpolation and search for valleys (4 atoms, 12 bands, 259 irreducible k-points): 29 s on 4 vCPUs (AMD EPYC).", "Together these used 76 vCPU-minutes."]}}